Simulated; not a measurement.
{"material": "amorphous Ca₂Sc₂O₅ on 4H-SiC", "family": "amorphous insulators on GaN and silicon carbide", "design": {"channel": "4H-SiC", "host": "Ca", "guest": "Sc", "share": 0.5, "nitrogen": 0}, "what": "one cell of amorphous Ca₂Sc₂O₅", "formula": "Ca24Sc24O60", "method": "Quenched from the melt with the learned potential PET-MAD, which also gave the vibrations, and relaxed with its cell in r²SCAN (our DFT code). The gap with vibrations is from one snapshot, so its difference from the gap at rest is noisy. A gap is at Γ. It passes over one filled level for every 20 anions, and up to as many empty ones that are spread over fewer than ten atoms. Our DFT code is version 0.2.0, and VASP is version 6.6.1, in our patched build r10. PET-MAD gives forces in two ways, as the gradient of its energy and by a quicker direct prediction, which needn't agree with it. This cell was quenched with the gradient, and the glasses in the method's own check against measurements with the direct forces. The optical permittivity is from r²SCAN in VASP.", "check_against_measurements": {"summary": "Barriers for holes were compared with 18 photoemission values from three groups, mostly of simple oxides on GaN. A change of insulator within one group's values was 0.63 eV off, against 1.03 eV for predicting no change, but among the metal oxides alone it was hardly better than predicting no change. Barriers for electrons failed the same check (1.6 eV off, no better than no change), and oxynitrides, the interface's own dipole and the other properties are unchecked.", "properties": {"barrier for holes": {"bar": "missed, with an error in a change of 0.63 eV, where 0.5 was allowed and predicting no change gives 1.03", "least_change_taken_as_resolved": "0.65 eV"}}, "failed": {"barrier for electrons": "an error in a change of 1.63 eV, against a bar of 0.50 and 1.60 for predicting no change"}}, "known_limit": "Against 12 measured cases on GaN and SiC, ten of this method's conduction edges were within about 0.8 eV, as often high as low. MgO's was about 3 eV too low, and that of an oxide of Al and Ti 1.5 eV too high. So a change in the barrier for electrons between insulators was no better than predicting none.", "caveats": ["By our own rule, a cell is partly crystallised if its cations' strongest Bragg peak is over half a perfect crystal's. Glassy ones have 0.15 to 0.4 of it, and some lie between.", "The hybrid's gaps of these glasses can miss those of real films by about 2 eV either way. Silica's is 9.9 eV against a measured 8.9 (Afanas'ev and Stesmans, 2000), and MgO's barriers on GaN are 2.3 eV for holes and 0.1 for electrons, against a measured 1.2 and 2.8 (Supardan and colleagues, 2019)."], "quench_ps": 13.8, "partly_crystallised": false, "density_g_cm3": 3.225, "optical_permittivity_zz": 3.599, "gap_ev": {"r2scan": 4.015, "hse06": 4.996, "dielectric_dependent_pbe0": 5.979, "dielectric_dependent_pbe0_with_vibrations": 5.771}, "cations": {"Ca": {"anions_around": 5.667, "median_bond_angstrom": 2.362}, "Sc": {"anions_around": 5.458, "median_bond_angstrom": 2.093}}, "largest_force_left_ev_angstrom": 0.021, "structure_from_learned_potential": {"lattice_angstrom": [[11.59, 0.0, 0.0], [0.0, 11.59, 0.0], [0.0, 0.0, 11.59]], "sites_fractional": [["O", 0.8417, 0.3909, 0.9319], ["O", 0.0329, 0.4912, 0.434], ["Ca", 0.2462, 0.3632, 0.8425], ["O", 0.076, 0.5069, 0.1951], ["O", 0.4166, 0.8345, 0.1789], ["Sc", 0.3177, 0.1673, 0.0877], ["O", 0.3954, 0.9503, 0.7245], ["Sc", 0.4371, 0.3332, 0.6475], ["O", 0.2201, 0.3571, 0.3391], ["Ca", 0.541, 0.2209, 0.8724], ["O", 0.8784, 0.7899, 0.2983], ["Sc", 0.9529, 0.4117, 0.2996], ["O", 0.6407, 0.9285, 0.2523], ["Sc", 0.8014, 0.8973, 0.1902], ["O", 0.9524, 0.8275, 0.7984], ["Sc", 0.3113, 0.7938, 0.7401], ["O", 0.7325, 0.1343, 0.4948], ["Sc", 0.1665, 0.5629, 0.3497], ["Sc", 0.7062, 0.4622, 0.3342], ["O", 0.387, 0.2168, 0.5118], ["O", 0.6596, 0.1579, 0.1368], ["O", 0.1285, 0.0346, 0.2462], ["Sc", 0.4551, 0.6607, 0.2345], ["Ca", 0.1416, 0.3504, 0.5224], ["Sc", 0.9035, 0.2497, 0.82], ["Ca", 0.8389, 0.9909, 0.8959], ["O", 0.3073, 0.9571, 0.4212], ["Sc", 0.2322, 0.4065, 0.1654], ["Sc", 0.5522, 0.0251, 0.1355], ["O", 0.2327, 0.0267, 0.0241], ["Ca", 0.011, 0.4419, 0.0108], ["Ca", 0.9302, 0.1573, 0.5378], ["Sc", 0.9765, 0.6682, 0.2009], ["Ca", 0.2104, 0.8826, 0.1489], ["Ca", 0.4976, 0.8007, 0.9969], ["O", 0.8875, 0.0354, 0.2482], ["O", 0.2404, 0.4754, 0.0013], ["O", 0.2661, 0.5774, 0.4887], ["O", 0.2694, 0.3914, 0.6548], ["Ca", 0.8721, 0.641, 0.4606], ["O", 0.4806, 0.4778, 0.5641], ["O", 0.5274, 0.624, 0.0724], ["Sc", 0.0142, 0.1308, 0.1559], ["Ca", 0.5468, 0.8719, 0.6347], ["O", 0.9137, 0.1009, 0.7337], ["O", 0.1642, 0.2452, 0.1023], ["O", 0.0224, 0.6027, 0.8684], ["Ca", 0.0367, 0.965, 0.6791], ["Ca", 0.2684, 0.7739, 0.4695], ["O", 0.4642, 0.752, 0.3987], ["Ca", 0.7113, 0.5395, 0.0289], ["O", 0.8366, 0.3354, 0.4017], ["O", 0.4971, 0.0036, 0.9753], ["Ca", 0.7437, 0.9291, 0.4484], ["O", 0.1226, 0.1533, 0.5166], ["O", 0.6919, 0.757, 0.5558], ["O", 0.7122, 0.5286, 0.4999], ["O", 0.1872, 0.0473, 0.786], ["Sc", 0.7943, 0.7696, 0.7127], ["Ca", 0.4052, 0.4187, 0.3844], ["O", 0.9771, 0.0951, 0.9911], ["Sc", 0.0614, 0.6984, 0.7253], ["O", 0.3928, 0.3313, 0.1448], ["O", 0.851, 0.5486, 0.2904], ["Sc", 0.1273, 0.1356, 0.9196], ["O", 0.4433, 0.3876, 0.81], ["Ca", 0.7223, 0.0968, 0.6934], ["Ca", 0.023, 0.918, 0.364], ["O", 0.7058, 0.915, 0.7464], ["Sc", 0.5692, 0.6292, 0.5004], ["Sc", 0.4562, 0.915, 0.3449], ["O", 0.8846, 0.6052, 0.0686], ["O", 0.9225, 0.6525, 0.6437], ["Ca", 0.2459, 0.1428, 0.3585], ["O", 0.5766, 0.2238, 0.6542], ["Ca", 0.7737, 0.1886, 0.2995], ["Ca", 0.7229, 0.3468, 0.5615], ["O", 0.5954, 0.3446, 0.0056], ["Ca", 0.8691, 0.5106, 0.77], ["O", 0.34, 0.19, 0.9159], ["Ca", 0.1945, 0.657, 0.9623], ["O", 0.1195, 0.7301, 0.3302], ["O", 0.7444, 0.1747, 0.8872], ["O", 0.5542, 0.5522, 0.3327], ["O", 0.2322, 0.6338, 0.7635], ["Sc", 0.5516, 0.1607, 0.4819], ["O", 0.0611, 0.7597, 0.0735], ["O", 0.1694, 0.8205, 0.6393], ["Sc", 0.3394, 0.0027, 0.8847], ["O", 0.3187, 0.5566, 0.2415], ["O", 0.4294, 0.7109, 0.6408], ["O", 0.3218, 0.8146, 0.9135], ["O", 0.8694, 0.3333, 0.6772], ["Sc", 0.5582, 0.2948, 0.1804], ["O", 0.921, 0.9564, 0.52], ["O", 0.0671, 0.2924, 0.8656], ["Ca", 0.4416, 0.4641, 0.9916], ["O", 0.7703, 0.6625, 0.8467], ["O", 0.7069, 0.3892, 0.1781], ["Ca", 0.2824, 0.0634, 0.6029], ["O", 0.9179, 0.278, 0.1697], ["O", 0.4255, 0.0995, 0.221], ["O", 0.8075, 0.8547, 0.0282], ["Sc", 0.7613, 0.2774, 0.0359], ["O", 0.5472, 0.9894, 0.4786], ["Sc", 0.3326, 0.556, 0.6398], ["Sc", 0.9147, 0.7281, 0.9547], ["O", 0.5831, 0.2955, 0.3605]]}, "structure_after_r2scan": {"lattice_angstrom": [[11.505, 0.058, 0.064], [0.058, 11.407, 0.038], [0.064, 0.038, 11.774]], "sites_fractional": [["O", 0.8392, 0.3852, 0.937], ["O", 0.0336, 0.5002, 0.4323], ["Ca", 0.2426, 0.3766, 0.8407], ["O", 0.0774, 0.5119, 0.197], ["O", 0.4354, 0.8453, 0.1745], ["Sc", 0.3114, 0.167, 0.0852], ["O", 0.3942, 0.9525, 0.7265], ["Sc", 0.4375, 0.3337, 0.6494], ["O", 0.2193, 0.3611, 0.3373], ["Ca", 0.5364, 0.2135, 0.8722], ["O", 0.8786, 0.7918, 0.2988], ["Sc", 0.9586, 0.4111, 0.3023], ["O", 0.6435, 0.9316, 0.2647], ["Sc", 0.8007, 0.9019, 0.1921], ["O", 0.9488, 0.8259, 0.7989], ["Sc", 0.3097, 0.7941, 0.7401], ["O", 0.7346, 0.1357, 0.4963], ["Sc", 0.1701, 0.5706, 0.346], ["Sc", 0.7053, 0.4572, 0.3298], ["O", 0.3879, 0.2221, 0.5119], ["O", 0.6638, 0.1418, 0.1371], ["O", 0.1361, 0.0406, 0.2441], ["Sc", 0.4612, 0.6631, 0.2309], ["Ca", 0.1452, 0.3586, 0.5203], ["Sc", 0.9011, 0.2471, 0.8226], ["Ca", 0.8358, 0.9894, 0.8965], ["O", 0.3125, 0.9631, 0.4243], ["Sc", 0.2343, 0.4115, 0.1652], ["Sc", 0.546, 0.0102, 0.1353], ["O", 0.2235, 0.0246, 0.0233], ["Ca", 0.0095, 0.4294, 0.0195], ["Ca", 0.9308, 0.1625, 0.5393], ["Sc", 0.972, 0.6675, 0.1989], ["Ca", 0.2099, 0.8804, 0.1528], ["Ca", 0.5065, 0.7965, 0.9862], ["O", 0.8937, 0.0368, 0.2451], ["O", 0.2423, 0.4796, 0.0033], ["O", 0.2664, 0.5767, 0.4863], ["O", 0.2687, 0.3926, 0.655], ["Ca", 0.8739, 0.6356, 0.4627], ["O", 0.4827, 0.479, 0.5639], ["O", 0.5303, 0.6223, 0.071], ["Sc", 0.018, 0.134, 0.1508], ["Ca", 0.5473, 0.8733, 0.6388], ["O", 0.9134, 0.0991, 0.7343], ["O", 0.1601, 0.2531, 0.0994], ["O", 0.0212, 0.6018, 0.8709], ["Ca", 0.0354, 0.9633, 0.6775], ["Ca", 0.2695, 0.7784, 0.4711], ["O", 0.463, 0.7515, 0.3956], ["Ca", 0.712, 0.5309, 0.0331], ["O", 0.8422, 0.3325, 0.404], ["O", 0.4924, 0.0074, 0.9745], ["Ca", 0.7466, 0.9266, 0.4501], ["O", 0.124, 0.1585, 0.516], ["O", 0.6919, 0.7558, 0.5596], ["O", 0.712, 0.5275, 0.4927], ["O", 0.1839, 0.0432, 0.7854], ["Sc", 0.7919, 0.7654, 0.7159], ["Ca", 0.4072, 0.4194, 0.3852], ["O", 0.9683, 0.1097, 0.9864], ["Sc", 0.0595, 0.6956, 0.7277], ["O", 0.3908, 0.3297, 0.1423], ["O", 0.8504, 0.5468, 0.2884], ["Sc", 0.1266, 0.1387, 0.9136], ["O", 0.4436, 0.3874, 0.8101], ["Ca", 0.7239, 0.0966, 0.693], ["Ca", 0.0237, 0.9229, 0.3602], ["O", 0.7036, 0.9136, 0.7503], ["Sc", 0.5696, 0.6302, 0.497], ["Sc", 0.4641, 0.9168, 0.3498], ["O", 0.8831, 0.6019, 0.0693], ["O", 0.9215, 0.6477, 0.6466], ["Ca", 0.2489, 0.1471, 0.3591], ["O", 0.5761, 0.2218, 0.6539], ["Ca", 0.776, 0.1884, 0.298], ["Ca", 0.7234, 0.349, 0.5612], ["O", 0.5915, 0.3316, 0.0088], ["Ca", 0.8703, 0.5065, 0.7783], ["O", 0.3276, 0.191, 0.9145], ["Ca", 0.1912, 0.6596, 0.9612], ["O", 0.1292, 0.7418, 0.324], ["O", 0.7386, 0.1703, 0.8835], ["O", 0.5555, 0.5529, 0.3303], ["O", 0.2332, 0.6301, 0.7657], ["Sc", 0.5547, 0.1614, 0.4846], ["O", 0.0552, 0.763, 0.0718], ["O", 0.1688, 0.8178, 0.6403], ["Sc", 0.3356, 0.9999, 0.8858], ["O", 0.3218, 0.5612, 0.2392], ["O", 0.426, 0.7142, 0.6356], ["O", 0.3257, 0.8115, 0.9125], ["O", 0.8636, 0.3327, 0.6812], ["Sc", 0.5534, 0.2779, 0.1816], ["O", 0.9247, 0.9577, 0.5189], ["O", 0.0661, 0.2981, 0.8608], ["Ca", 0.4432, 0.4605, 0.9922], ["O", 0.7662, 0.66, 0.8507], ["O", 0.7045, 0.3765, 0.1785], ["Ca", 0.2825, 0.0676, 0.6026], ["O", 0.9248, 0.2822, 0.1747], ["O", 0.4295, 0.1071, 0.215], ["O", 0.7988, 0.8556, 0.0318], ["Sc", 0.7557, 0.2642, 0.0345], ["O", 0.5502, 0.9877, 0.4836], ["Sc", 0.332, 0.558, 0.6362], ["Sc", 0.9107, 0.7273, 0.9569], ["O", 0.5828, 0.292, 0.3589]]}, "run_times": ["r²SCAN and HSE06 on the channel's crystal in our DFT code (8 atoms): 8 s on 16 vCPUs (Intel Xeon).", "melt and quench of the insulator on the channel with PET-MAD, 10 runs (279 atoms): 762 to 2,380 s each on 16 vCPUs (AMD EPYC, Intel Xeon).", "r²SCAN relaxation of the stack in our DFT code, 10 runs (375 atoms): 216 to 611 s each on 16 vCPUs (AMD EPYC, Intel Xeon).", "melt, quench and vibrations of the glass with PET-MAD, on its energy's gradient, 6 runs (108 atoms): 1,648 to 3,803 s each on 4 vCPUs (AMD EPYC, Intel Xeon).", "r²SCAN relaxation of the glass in our DFT code, 6 runs (108 atoms): 116 to 347 s each on 16 vCPUs (AMD EPYC, Intel Xeon).", "levels of the glass in our DFT code, once with HSE06 and twice with dielectric-dependent PBE0, 6 runs (108 atoms): 269 to 684 s each on 16 vCPUs (AMD EPYC, Intel Xeon)."]}